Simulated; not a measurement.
{"material": "amorphous Ni₅₂Hf₃₅Al₁₃", "family": "amorphous metals", "design": {"base": "Ni", "second": "Hf", "second_percent": 35, "third": "Al", "third_percent": 13, "fourth": null, "fourth_percent": 0}, "nominal_atomic_percent": {"Al": 13.0, "Hf": 35.0, "Ni": 52.0}, "method": "The learned potential PET-MAD-S 1.6 cooled 6 melts of about 100 atoms (starting temperature 2400 to 2700 K) at 26 to 29 K/ps, with its pressure corrected to DFT's, to 45% of their starting temperature, and then to 300 K in a few ps. r²SCAN then relaxed each glass's atoms and volume at 0 K. So fast a quench leaves more disorder than a real glass has, and the composition may really crystallise or unmix. VASP then calculated the cells in r²SCAN at one k-point, without spin. A cell counts as relaxed if no force is over 0.15 eV/Å. For the moduli, our DFT code relaxed the atoms of each cell further, to a tolerance of 0.01 eV/Å, in r²SCAN at one k-point, at VASP's volume and with spin treated as in VASP. In the cells that gave moduli, no atom moved by more than 0.06 Å. Our DFT code then relaxed the atoms again under each of six strains, at ±1%. A cell gives no moduli if an atom then moves by over 0.15 Å. The cells that stay elastic may be stiffer than the others. A standard error from two or three cells can be far too small. One k-point is coarse for a metal, so a finer mesh could move the moduli either way. The moduli are Voigt's averages, an upper bound. Neighbours are counted within the mean of their solid-angle shells, and their means are over the atoms. The mean bond length is over all those pairs. The check against measurements used each kind of bond's median instead, and not this mean. In the list of neighbours alone, the pairs of Hf with any metal are instead counted up to the first minimum in each pair's radial distribution function, pooled over our metallic glasses: 3.82 Å for Al–Hf, 4.02 Å for Hf–Hf and 3.62 Å for Hf–Ni. Those minima are broad, and cutoffs that were 0.1 Å shorter would lower the count around Hf by 2%. The longest of those pairs needn't touch. The solid-angle shells leave out a large atom's furthest neighbours, so the mean coordination number is under this list's average of 13.1, and the mean bond length is shorter than it would be over this list's pairs. Counts up to those minima weren't in the check against measurements. The formation energy is from the elements' crystals and molecules, whose runs had their own cutoff and k-meshes, with no correction.", "check_against_measurements": {"summary": "Against measurements on amorphous metals, this method's mean error, and its root-mean-square error in a change, were: density 3% high and 9% (31 cases); Young's modulus 9% low and 17% (58 cases, and 2 with no value). Over amorphous materials of all sorts, they were 1% high and 2% for 50 bond lengths, and 1% high and 13% for 53 coordination numbers. No formation energy or thermal conductivity was compared. Magnetisations were compared almost only for alloys rich in Fe, Co and Ni. The spins start parallel, so a dilute alloy can keep a moment here and really be no ferromagnet, as Co₄₅Y₅₅ did, with 0.12 T. Moduli for which DFT relaxed the atoms under strain, as here, weren't compared with measurements. In those that were, a learned potential proposed how the atoms shift, which relaxes them less fully, and so gives stiffer values. So this record's method is probably further below measured moduli, on average, than that comparison shows.", "properties": {"density": {"bar": "missed, with an error in a change of 9%, against a bar of 5.5% and 80% for predicting no change", "least_change_taken_as_resolved": "10%"}, "Young's modulus": {"bar": "unchecked", "least_change_taken_as_resolved": "22%"}}}, "density_g_per_cm3": {"mean": 10.848, "standard_error": 0.023, "cells": 6}, "youngs_modulus_gpa": {"mean": 95.186, "standard_error": 6.585, "cells": 3}, "mean_coordination": {"mean": 12.023, "standard_error": 0.049, "cells": 6}, "mean_bond_length_angstrom": {"mean": 2.786, "standard_error": 0.004, "cells": 6}, "formation_energy_ev_per_atom": {"mean": -0.423, "standard_error": 0.002, "cells": 6}, "reuss_lower_bound_on_youngs_modulus_gpa": 80.66, "neighbours": {"Al": {"Al": {"number": 0.692, "median_distance_angstrom": 2.772}, "Hf": {"number": 5.859, "median_distance_angstrom": 2.99}, "Ni": {"number": 6.154, "median_distance_angstrom": 2.513}}, "Hf": {"Al": {"number": 2.187, "median_distance_angstrom": 2.99}, "Hf": {"number": 5.77, "median_distance_angstrom": 3.3}, "Ni": {"number": 7.947, "median_distance_angstrom": 2.705}}, "Ni": {"Al": {"number": 1.543, "median_distance_angstrom": 2.513}, "Hf": {"number": 5.341, "median_distance_angstrom": 2.705}, "Ni": {"number": 4.386, "median_distance_angstrom": 2.588}}}, "notes_on_the_results": {"remarks": ["Cell 2 gave no elastic constants. An atom moved by over 0.15 Å under a strain of 1%, which doesn't count as elastic.", "Cell 4 gave no elastic constants. An atom moved by over 0.15 Å under a strain of 1%, which doesn't count as elastic.", "Cell 6 gave no elastic constants. An atom moved by over 0.15 Å under a strain of 1%, which doesn't count as elastic."]}, "run_times": ["melt and quench on the learned potential PET-MAD-S 1.6, 6 runs (96 to 104 atoms): 3,994 to 4,606 s each on 4 vCPUs (Intel Xeon).", "tight r²SCAN relaxation in our DFT code, 6 runs (96 to 104 atoms): 42 to 99 s each on 16 vCPUs (AMD EPYC).", "r²SCAN relaxations in our DFT code at a strain of each sign, 26 runs (96 to 104 atoms): 66 to 294 s each on 16 vCPUs (AMD EPYC, Intel Xeon)."]}